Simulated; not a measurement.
{"formula": "SrS", "space_group": "Fm-3m", "property": "the gap, split-off energies, and Rashba and valley splittings of an insulator", "method": {"name": "a study of the band edges with spin–orbit coupling, starting from the crystal as relaxed in r²SCAN+rVV10", "program": "dft", "settings": {"functional": "r2SCAN"}, "run_in": "r²SCAN with spin–orbit coupling", "as_run": ["The DFT code calculated the crystal again in r²SCAN with spin–orbit coupling, self-consistently and with no atom moved."], "in_general": "The DFT code finds the band edges self-consistently with spin–orbit coupling, on the ground state's structure. A Rashba or other linear coefficient is half the slope at which the spins' branches part, from where time reversal joins them. In r²SCAN, split-off energies lie typically 5% under the measurements in Carrier and Wei (arXiv:cond-mat/0403409). One giant Rashba splitting matches Sakano's photoemission (arXiv:1205.3005). The gaps are too narrow. The DFT code gives the levels and spins. Our own scripts take their differences and slopes, and take the crystal field out of a split-off energy by Hopfield's model."}, "notes": ["The DFT code calculated the crystal again in r²SCAN with spin–orbit coupling, self-consistently and with no atom moved.", "The crystal has an inversion, which with time reversal keeps every level twofold, so no band's spins are split."], "values": {"band_gap_with_spin–orbit_coupling_in_r²SCAN_in_eV": 2.86, "split-off_energy_of_the_valence_edge_in_r²SCAN_in_eV": 0.104, "spin_splitting_at_the_valence_edge_in_r²SCAN_in_meV": 0, "linear_coefficient_of_the_valence_edge's_spin_splitting_in_r²SCAN_in_eV_Å": 0, "share_of_Rashba's_pattern_in_the_valence_edge's_spins_in_r²SCAN_in_%": 0, "share_of_the_valence_edge's_spins_on_one_axis_in_r²SCAN_in_%": null, "overall_share_of_the_valence_edge's_spins_on_one_axis_in_r²SCAN_in_%": null, "split-off_energy_of_the_conduction_edge_in_r²SCAN_in_eV": null, "spin_splitting_at_the_conduction_edge_in_r²SCAN_in_meV": 0, "linear_coefficient_of_the_conduction_edge's_spin_splitting_in_r²SCAN_in_eV_Å": 0, "share_of_Rashba's_pattern_in_the_conduction_edge's_spins_in_r²SCAN_in_%": 0, "share_of_the_conduction_edge's_spins_on_one_axis_in_r²SCAN_in_%": null, "overall_share_of_the_conduction_edge's_spins_on_one_axis_in_r²SCAN_in_%": null, "valley_splitting_of_the_valence_edge_in_r²SCAN_in_meV": 0}, "structure": {"cell": {"a": 6.017}, "sites": [["Sr", "4a", 0, 0, 0], ["S", "4b", 0.5, 0.5, 0.5]], "relaxed_in": "r²SCAN+rVV10", "starting_structure": "a measured one from the Crystallography Open Database"}, "notes_on_the_results": {"notes": ["Band gap with the coupling: 2.86 eV, indirect, from Γ to X, against 2.90 eV without it.", "Without the coupling, the valence edge at Γ is a threefold level. With it, the edge there is fourfold, counting spins, and a twofold level lies 104 meV lower, which is the split-off energy.", "Without the coupling, the conduction edge isn't a threefold level that lies clear of the other bands, so it gets no split-off energy."]}, "run_times": {"this_calculation": ["r²SCAN single point, 2 runs (2 atoms): 1 s (6×6×6 k-mesh) and 1 s (9×9×9 k-mesh) on 4 vCPUs (Intel Xeon).", "r²SCAN single point with band energies, 2 runs (2 atoms, 6×6×6 k-mesh): 1 s (bands at 46 k-points) and 1 s (bands at 6 k-points) on 4 vCPUs (Intel Xeon).", "r²SCAN+SOC single point with band energies (2 atoms, 6×6×6 k-mesh, with a search for the band edges over many further k-points): 7 s on 4 vCPUs (Intel Xeon).", "Together these used 44 vCPU-seconds."]}}